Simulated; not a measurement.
{"formula": "Cu2ZnSiTe4", "space_group": "I-42m", "property": "dielectric response", "method": {"name": "r²SCAN perturbation theory for the field, and r²SCAN+rVV10 finite displacements for the vibrations, at 0 K", "program": "dft", "known_error": "In our tests against measurements, in r²SCAN, electronic permittivities over 5, in transition metals' compounds, were typically 16% too high (12 crystals), and static ones under 20 in those compounds were 13% off (10, mostly measured at room temperature)."}, "notes": ["In our tests on crystals that have gaps under 1.5 eV and no Pb or Bi, the electronic permittivity was up to 40% off.", "Our six compounds of Cu had electronic permittivities 15 to 38% too high.", "The indices and the reflectance, at normal incidence, hold well below the gap and above the vibrations, and the polarisability is by Clausius and Mossotti's relation. A single permittivity is a mean over directions, and the single index and the reflectance follow from the mean electronic permittivity. The principal indices are listed lowest first, and the birefringence is their spread.", "Tensors have x along a and y in the plane of a and b, and a Born tensor is that of the atom at its site's listed position, with a row for each direction of the field.", "The listed frequencies are harmonic, at Γ and transverse, with each degenerate set given once. Stability away from Γ wasn't calculated.", "The static permittivity is for a cell that keeps its shape, so it leaves out any part from a piezoelectric strain.", "The values leave out spin–orbit coupling.", "The remaining notes are on the crystal's structure and ground state.", "r²SCAN+rVV10 puts Cu's and Ag's filled d levels too high, so such a compound's gap is typically 0.6 to 1.1 eV too narrow, and can close.", "With spin–orbit coupling a gap in r²SCAN+rVV10 is usually too narrow, so it needn't be nearer the real one than the gap without."], "values": {"static_permittivity": 12.7, "electronic_permittivity": 11.1, "ionic_permittivity": 1.54, "refractive_index": 3.34, "principal_refractive_indices": [3.288, 3.288, 3.429], "birefringence": 0.141, "reflectance_below_the_gap": 0.29, "electronic_polarisability_Å3_per_formula_unit": 38.6, "static_permittivity_tensor": [[12.7, 0, 0], [0, 12.7, 0], [0, 0, 12.6]], "electronic_permittivity_tensor": [[10.8, 0, 0], [0, 10.8, 0], [0, 0, 11.8]], "born_charges_e": [{"site": "Cu", "mean": 0.69, "tensor": [[0.73, -0.2, 0], [0.2, 0.73, 0], [0, 0, 0.6]]}, {"site": "Zn", "mean": 2.17, "tensor": [[2.39, 0, 0], [0, 2.39, 0], [0, 0, 1.71]]}, {"site": "Si", "mean": 2.18, "tensor": [[2.18, 0, 0], [0, 2.18, 0], [0, 0, 2.17]]}, {"site": "Te", "mean": -1.43, "tensor": [[-1.51, -0.7, -0.11], [-0.7, -1.51, -0.11], [-0.01, -0.01, -1.27]]}], "infrared_active_frequencies_cm-1": [55, 86, 86, 155, 156, 175, 184, 185, 324, 352], "permittivity_that_each_adds": [0.05, 0.04, 0.01, 0.4, 0.04, 0.35, 0.11, 0.11, 0.31, 0.14], "other_optical_frequencies_cm-1": [71, 136, 142, 153, 189], "highest_polar_longitudinal_frequency_cm-1": 358}, "structure": {"cell": {"a": 5.948, "c": 11.838}, "sites": [["Cu", "4d", 0, 0.5, 0.25], ["Zn", "2a", 0, 0, 0], ["Si", "2b", 0, 0, 0.5], ["Te", "8i", 0.2423, 0.2423, 0.3703]], "relaxed_in": "r²SCAN+rVV10", "starting_structure": "a calculated one from the Materials Project"}, "ground_state": {"method": "r²SCAN+rVV10", "program": "dft", "energy_above_hull_meV_per_atom": 9, "magnetic_order": "none"}, "notes_on_the_results": {"notes": ["Of the 1.54 that the ions add to the mean permittivity, 0.40 comes from the vibration at 155 cm⁻¹ (kinetic energy 43% Zn, 42% Cu and 14% Te), 0.35 from that at 175 cm⁻¹ (41% Te, 33% Cu and 25% Zn) and 0.31 from that at 324 cm⁻¹ (89% Si and 11% Te). The polar vibrations' mean frequency, weighted by what each adds and taken over inverse squares, is 180 cm⁻¹. That leaves out those under 86 cm⁻¹, which together add only 0.05.", "The lowest optical vibration's kinetic energy is 58% Te, 21% Cu and 20% Zn, and the highest one's 88% Si."]}, "run_times": {"this_property": ["r²SCAN+rVV10 finite-difference Γ-point phonons with their ground state (8 atoms, 200 k-points): 4.2 min on 16 vCPUs (Intel Xeon).", "r²SCAN DFPT permittivity and Born charges with their ground state (8 atoms, 200 k-points, 1,344-point k-mesh for the field's response in a reduced basis): 8.1 min on 16 vCPUs (AMD EPYC).", "Together these used 3.3 vCPU-hours."]}}